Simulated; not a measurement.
{"formula": "TiTa2Se2S4", "space_group": "P3m1", "property": "plasma frequency and Fermi velocity", "method": {"name": "r²SCAN+rVV10", "program": "The DFT code and BoltzTraP2 26.3.1", "known_error": "In our tests on 28 metals, its plasma frequencies missed the measured ones by 13% in the median and were mostly too high, most of all in the magnets Fe and FeSn, at 1.7 and 2.6 times the measured."}, "notes": ["BoltzTraP2 interpolated the bands from 347 irreducible k-points. The sums over the Fermi surface are at 300 K, without spin–orbit coupling. The plasma frequency is Drude's, unscreened. All electrons are taken to have one mean free path λ, which isn't calculated. Correlations that make electrons heavier are left out.", "These are the figures of the magnetic order that is given, and can change much with that order.", "The remaining notes are on the crystal's structure and ground state.", "The magnetic orders were compared without spin–orbit coupling, which is strong on Ta, and can change which is lowest."], "caution": "The crystal's structure or ground state is in some doubt; see the notes after the results.", "values": {"plasma_frequency_eV": 1.65, "rms_fermi_velocity_1e5_m_per_s": 2.51, "resistivity_times_mean_free_path_1e-16_ohm_m2": 53.6, "lowest_plasma_frequency_eV": 0.3, "highest_plasma_frequency_eV": 2.0, "resistivity_times_mean_free_path_along_best_axis_1e-16_ohm_m2": 36.6, "resistivity_times_mean_free_path_along_worst_axis_1e-16_ohm_m2": 794, "spin_polarisation_of_current_percent": 22}, "structure": {"cell": {"a": 3.37, "c": 19.287}, "sites": [["Ti", "1a", 0, 0, 0], ["Ta", "1a", 0, 0, 0.3532], ["Ta", "1b", "1/3", "2/3", 0.6715], ["Se", "1b", "1/3", "2/3", 0.0844], ["Se", "1b", "1/3", "2/3", 0.9155], ["S", "1a", 0, 0, 0.5916], ["S", "1a", 0, 0, 0.7516], ["S", "1b", "1/3", "2/3", 0.2732], ["S", "1b", "1/3", "2/3", 0.4332]], "relaxed_in": "r²SCAN+rVV10", "starting_structure": "a calculated one from the Alexandria database"}, "ground_state": {"method": "r²SCAN+rVV10", "program": "dft", "energy_above_hull_meV_per_atom": 67, "magnetic_order": "ferromagnetic", "kind_of_order_is_decided_in_this_method": false}, "notes_on_the_results": {"notes": ["The plasma frequency is 2.00 eV in the ab plane and 0.30 along c, with a root mean square of 1.65.", "The resistivity times λ is 36.6 × 10⁻¹⁶ Ω m² in the ab plane and 794 along c, with a harmonic mean of 53.6.", "The mean plasma frequency is 1.28 eV for the majority spin and 1.03 eV for the minority spin, which add in squares. In these sums the two spins have 0.07 and 0.27 states per eV and atom, with root-mean-square velocities of 4.22 and 1.77 × 10⁵ m/s. With one relaxation time, the current's spin polarisation is 22%, in favour of the majority spin.", "The remaining notes are on the crystal's structure and ground state.", "The magnetic order is undecided, since the lowest states are too close to rank with confidence. DFT often gives a metal weak moments that the real one lacks, so this one's may not be real."]}, "run_times": {"this_property": ["r²SCAN+rVV10 single point with band energies, 5 runs (9 atoms, 450 k-points, spin-polarised): from 21 s (bands at 48 k-points) to 46 s (bands at 320 k-points) on 16 vCPUs (AMD EPYC), summing to 2.9 min.", "BoltzTraP2, band interpolation and Boltzmann transport, 3 runs (9 atoms, 10 bands): from 5 s (48 irreducible k-points) to 6 s (347 irreducible k-points) on 4 vCPUs (AMD EPYC), summing to 16 s.", "Together these used 48 vCPU-minutes."]}}